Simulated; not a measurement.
{"formula": "TaCrMn", "space_group": "Imma", "property": "orbital make-up of the electronic states", "method": {"name": "r²SCAN, with Löwdin's projections of the states", "program": "our DFT code", "known_error": "In our tests on 61 crystals, our DFT code and VASP agreed within 0.05 eV on a centre and 1 point on a share nine times in ten, but another choice of orbitals often changes a share by 10 to 60% of itself, and typically moves a centre by 0.1 eV, or by 0.3 for an early metal's d and 0.7 for a metal's p."}, "notes": ["Our DFT code projects the states on free atoms' orbitals, made orthogonal by Löwdin's method, and our own script averages over energy, so counts and shares are approximate.", "A shell's centre is the mean energy of the middle 80% of its filled states, over all its element's atoms, and its marks are the means around their 10% and 90% points. Its count includes its share of the bonds, so a formally empty shell has one too.", "Energies are from the Fermi level, and states are counted down to −12 eV, or −17 for Ta 5d and Cr 3d. A shell may have gaps between its marks, so its centre is a mean and needn't be a level. Weight in a distant band can pull a mark far out, and the centre too.", "Densities of states are of both spins, and are converged to about 5%, except beside narrow peaks and in dips. Those at the Fermi level are averaged over about 0.1 eV, so beside a steep edge they take in its tail.", "The rest of the states lies in shells that aren't named, such as most elements' outer s, or in no orbital, as between the atoms. Most metals' empty p shells aren't projected on, so their neighbours' counts and shares take in part of that weight.", "These states are calculated without spin–orbit coupling, which would split Ta 5d.", "The remaining notes are on the crystal's structure and ground state.", "r²SCAN puts the magnetic metals Cr, Fe and Co too low in energy beside many of their compounds, so one that has been made can seem unstable, most of all where that element is among its competing phases.", "r²SCAN can give a metal moments that are too large, or that the real one lacks, and can choose the wrong order."], "caution": "The crystal's structure or ground state is in some doubt; see the notes after the results.", "structure": {"cell": {"a": 4.811, "b": 4.978, "c": 6.856}, "sites": [["Ta", "4e", 0, 0.25, 0.6246], ["Cr", "4c", 0.25, 0.25, 0.25], ["Mn", "4a", 0, 0, 0]], "relaxed_in": "r²SCAN", "starting_structure": "a calculated one from the Alexandria database"}, "values": {"filled_shells": {"Ta 5d": {"electrons_per_atom": 4.0, "centre_eV": -2.45, "lower_mark_eV": -4.6, "upper_mark_eV": -0.8}, "Cr 3d": {"electrons_per_atom": 5.2, "centre_eV": -2.23, "lower_mark_eV": -4.2, "upper_mark_eV": -0.7}, "Mn 3d": {"electrons_per_atom": 5.8, "centre_eV": -2.49, "lower_mark_eV": -4.3, "upper_mark_eV": -0.9}}, "states_at_the_fermi_level_per_eV_per_atom": 1.0, "mean_states_per_eV_per_atom_in_ranges_from_the_fermi_level": {"−1.5 to 0 eV": 0.93, "−0.3 to 0 eV": 0.77, "0 to 0.3 eV": 1.18, "0 to 1.5 eV": 1.2}, "shares_at_the_fermi_level_percent": {"Cr 3d": 39, "Mn 3d": 28, "Ta 5d": 25, "the rest": 8}, "states_at_the_fermi_level_per_eV_per_atom_of_its_element": {"Ta 5d": 0.75, "Cr 3d": 1.17, "Mn 3d": 0.83}}, "ground_state": {"method": "r²SCAN", "program": "our DFT code", "energy_above_hull_meV_per_atom": 90, "magnetic_order": "antiferromagnetic"}, "notes_on_the_results": {"notes": ["Within 1.5 eV of the Fermi level the density of states, per eV and atom and averaged over about 0.1 eV, is highest (1.83) at −1.40 eV. Within 1.5 eV of the Fermi level it is lowest (0.59) at −0.50 eV.", "The remaining notes are on the crystal's structure and ground state.", "In its magnetic order, a distortion strains the crystal by up to 0.2%, which is averaged out in the structure that is given."]}, "run_times": {"this_property": ["Our DFT code, r²SCAN single point with density of states (12 atoms, 9×9×9 k-mesh, 16×16×16 k-mesh for the density of states, spin-polarised): 9.6 min on 16 vCPUs (AMD EPYC)."]}}